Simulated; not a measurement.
{"material": "amorphous Al₀.₅Sc₀.₅O₁.₀₉N₀.₂₇ on GaN", "family": "amorphous insulators on GaN and silicon carbide", "design": {"channel": "GaN", "host": "Al", "guest": "Sc", "share": 0.5, "nitrogen": 0.2}, "what": "one periodic stack of amorphous Al₀.₅Sc₀.₅O₁.₀₉N₀.₂₇ and GaN(0001), with two interfaces", "formula": "Al26Ga120Sc26H18N136O63", "method": "Quenched from the melt with the learned potential PET-MAD, and partly relaxed in r²SCAN with the channel's inner planes held. The barriers use this stack's line-up, HSE06 edges for the channel, and dielectric-dependent PBE0 edges for the vibrating glass. The channel is two mirrored halves, whose backs are capped with hydrogen and face each other across a gap.", "check_against_measurements": {"summary": "Barriers for holes were compared with 18 photoemission values from three groups, mostly of simple oxides on GaN. A change of insulator within one group's values was 0.63 eV off, against 1.03 eV for predicting no change, but among the metal oxides alone it was hardly better than predicting no change. Barriers for electrons failed the same check (1.6 eV off, no better than no change), and oxynitrides, the interface's own dipole and the other properties are unchecked.", "properties": {"barrier for holes": {"bar": "missed, with an error in a change of 0.63 eV, where 0.5 was allowed and predicting no change gives 1.03", "least_change_taken_as_resolved": "0.65 eV"}}, "failed": {"barrier for electrons": "an error in a change of 1.63 eV, against a bar of 0.50 and 1.60 for predicting no change"}}, "known_limit": "Against 12 measured cases on GaN and SiC, ten of this method's conduction edges were within about 0.8 eV, as often high as low. MgO's was about 3 eV too low, and that of an oxide of Al and Ti 1.5 eV too high. So a change in the barrier for electrons between insulators was no better than predicting none.", "caveats": ["By our own rule, a cell is partly crystallised if its cations' strongest Bragg peak is over half a perfect crystal's. Glassy ones have 0.15 to 0.4 of it, and some lie between.", "The hybrid's gaps of these glasses can miss those of real films by about 2 eV either way. Silica's is 9.9 eV against a measured 8.9 (Afanas'ev and Stesmans, 2000), and MgO's barriers on GaN are 2.3 eV for holes and 0.1 for electrons, against a measured 1.2 and 2.8 (Supardan and colleagues, 2019)."], "against_photoemission": "This very pair wasn't compared. In the check's Al₂O₃ on GaN, the insulator's conduction edge over the channel's valence edge is 0.13 eV above the median of 3 series of measurements (whose values span 0.8 eV), and the barrier for holes is within 0.1 eV of the median of 2 series of measurements (whose values span 0.8 eV). In the check's Al₀.₆₄Ti₀.₃₆O₁.₆₈ on GaN, the insulator's conduction edge over the channel's valence edge is 1.55 eV above one group's measured value, and the barrier for holes is 0.66 eV above one group's measured value. Nitrogen moves the valence edge, and this design may miss by another amount.", "quench_ps": 13.8, "partly_crystallised": false, "strongest_bragg_peak_of_the_cations": 0.482, "barriers_ev": {"electrons": 1.746, "holes": 0.146}, "r2scan_gap_at_one_k_point_ev": 1.287, "largest_force_left_ev_angstrom": 0.126, "structure_from_learned_potential": {"lattice_angstrom": [[9.567, 5.524, 0.0], [-9.567, 5.524, 0.0], [0.0, 0.0, 45.467]], "sites_fractional": [["Ga", 0.0097, 0.501, 0.6161], ["Ga", 0.1751, 0.8395, 0.6152], ["Ga", 0.008, 0.0049, 0.6164], ["Ga", 0.1764, 0.3331, 0.6182], ["Ga", 0.3368, 0.6697, 0.618], ["Ga", 0.3391, 0.1724, 0.6174], ["Ga", 0.5059, 0.5075, 0.6152], ["Ga", 0.6663, 0.8361, 0.6186], ["Ga", 0.5052, 0.0067, 0.6205], ["Ga", 0.6736, 0.3392, 0.615], ["Ga", 0.8371, 0.67, 0.6126], ["Ga", 0.8383, 0.1702, 0.619], ["N", 0.1719, 0.6701, 0.6027], ["N", 0.341, 0.0075, 0.6033], ["N", 0.1748, 0.1702, 0.6018], ["N", 0.3376, 0.5053, 0.6028], ["N", 0.5005, 0.8386, 0.6039], ["N", 0.5047, 0.3387, 0.6026], ["N", 0.6705, 0.6739, 0.6021], ["N", 0.836, 0.0019, 0.6046], ["N", 0.6722, 0.1692, 0.6037], ["N", 0.8426, 0.5021, 0.6017], ["N", 0.0068, 0.838, 0.6021], ["N", 0.0063, 0.3327, 0.6037], ["Ga", 0.1676, 0.6669, 0.5597], ["Ga", 0.3355, 0.0018, 0.5602], ["Ga", 0.1682, 0.1677, 0.5596], ["Ga", 0.3332, 0.5007, 0.56], ["Ga", 0.4996, 0.8342, 0.5608], ["Ga", 0.4998, 0.3336, 0.5597], ["Ga", 0.6663, 0.6681, 0.5593], ["Ga", 0.8333, 0.0002, 0.5608], ["Ga", 0.6672, 0.1659, 0.5605], ["Ga", 0.8347, 0.4994, 0.5591], ["Ga", 0.0016, 0.8348, 0.5593], ["Ga", 0.0006, 0.3324, 0.5605], ["N", 0.0, 0.5, 0.5459], ["N", 0.1667, 0.8333, 0.5459], ["N", 0.0, 0.0, 0.5459], ["N", 0.1667, 0.3333, 0.5459], ["N", 0.3333, 0.6667, 0.5459], ["N", 0.3333, 0.1667, 0.5459], ["N", 0.5, 0.5, 0.5459], ["N", 0.6667, 0.8333, 0.5459], ["N", 0.5, 0.0, 0.5459], ["N", 0.6667, 0.3333, 0.5459], ["N", 0.8333, 0.6667, 0.5459], ["N", 0.8333, 0.1667, 0.5459], ["Ga", 0.0, 0.5, 0.5028], ["Ga", 0.1667, 0.8333, 0.5028], ["Ga", 0.0, 0.0, 0.5028], ["Ga", 0.1667, 0.3333, 0.5028], ["Ga", 0.3333, 0.6667, 0.5028], ["Ga", 0.3333, 0.1667, 0.5028], ["Ga", 0.5, 0.5, 0.5028], ["Ga", 0.6667, 0.8333, 0.5028], ["Ga", 0.5, 0.0, 0.5028], ["Ga", 0.6667, 0.3333, 0.5028], ["Ga", 0.8333, 0.6667, 0.5028], ["Ga", 0.8333, 0.1667, 0.5028], ["N", 0.1667, 0.6667, 0.4888], ["N", 0.3333, 1.0, 0.4888], ["N", 0.1667, 0.1667, 0.4888], ["N", 0.3333, 0.5, 0.4888], ["N", 0.5, 0.8333, 0.4888], ["N", 0.5, 0.3333, 0.4888], ["N", 0.6667, 0.6667, 0.4888], ["N", 0.8333, 1.0, 0.4888], ["N", 0.6667, 0.1667, 0.4888], ["N", 0.8333, 0.5, 0.4888], ["N", 0.0, 0.8333, 0.4888], ["N", 1.0, 0.3333, 0.4888], ["Ga", 0.1667, 0.6667, 0.4457], ["Ga", 0.3333, 1.0, 0.4457], ["Ga", 0.1667, 0.1667, 0.4457], ["Ga", 0.3333, 0.5, 0.4457], ["Ga", 0.5, 0.8333, 0.4457], ["Ga", 0.5, 0.3333, 0.4457], ["Ga", 0.6667, 0.6667, 0.4457], ["Ga", 0.8333, 1.0, 0.4457], ["Ga", 0.6667, 0.1667, 0.4457], ["Ga", 0.8333, 0.5, 0.4457], ["Ga", 0.0, 0.8333, 0.4457], ["Ga", 1.0, 0.3333, 0.4457], ["N", 0.0, 0.5, 0.4317], ["N", 0.1667, 0.8333, 0.4317], ["N", 0.0, 0.0, 0.4317], ["N", 0.1667, 0.3333, 0.4317], ["N", 0.3333, 0.6667, 0.4317], ["N", 0.3333, 0.1667, 0.4317], ["N", 0.5, 0.5, 0.4317], ["N", 0.6667, 0.8333, 0.4317], ["N", 0.5, 0.0, 0.4317], ["N", 0.6667, 0.3333, 0.4317], ["N", 0.8333, 0.6667, 0.4317], ["N", 0.8333, 0.1667, 0.4317], ["Ga", 0.0, 0.5, 0.3886], ["Ga", 0.1667, 0.8333, 0.3886], ["Ga", 0.0, 0.0, 0.3886], ["Ga", 0.1667, 0.3333, 0.3886], ["Ga", 0.3333, 0.6667, 0.3886], ["Ga", 0.3333, 0.1667, 0.3886], ["Ga", 0.5, 0.5, 0.3886], ["Ga", 0.6667, 0.8333, 0.3886], ["Ga", 0.5, 0.0, 0.3886], ["Ga", 0.6667, 0.3333, 0.3886], ["Ga", 0.8333, 0.6667, 0.3886], ["Ga", 0.8333, 0.1667, 0.3886], ["N", 0.1667, 0.6667, 0.3745], ["N", 0.3333, 1.0, 0.3745], ["N", 0.1667, 0.1667, 0.3745], ["N", 0.3333, 0.5, 0.3745], ["N", 0.5, 0.8333, 0.3745], ["N", 0.5, 0.3333, 0.3745], ["N", 0.6667, 0.6667, 0.3745], ["N", 0.8333, 1.0, 0.3745], ["N", 0.6667, 0.1667, 0.3745], ["N", 0.8333, 0.5, 0.3745], ["N", 0.0, 0.8333, 0.3745], ["N", 1.0, 0.3333, 0.3745], ["H", 0.3333, 1.0, 0.3521], ["H", 0.1667, 0.1667, 0.3521], ["H", 0.3333, 0.5, 0.3521], ["H", 0.5, 0.8333, 0.3521], ["H", 0.6667, 0.6667, 0.3521], ["H", 0.6667, 0.1667, 0.3521], ["H", 0.8333, 0.5, 0.3521], ["H", 0.0, 0.8333, 0.3521], ["H", 1.0, 0.3333, 0.3521], ["Ga", 0.0016, 0.5017, 0.0017], ["Ga", 0.166, 0.838, 0.9994], ["Ga", 0.9964, 0.0007, 0.9988], ["Ga", 0.1641, 0.3339, 0.9983], ["Ga", 0.3359, 0.675, 0.9983], ["Ga", 0.3311, 0.1725, 0.9979], ["Ga", 0.4995, 0.5009, 0.9996], ["Ga", 0.669, 0.8353, 0.0014], ["Ga", 0.4998, 0.0039, 0.0005], ["Ga", 0.6646, 0.3343, 0.0044], ["Ga", 0.8331, 0.6696, 0.0015], ["Ga", 0.8287, 0.1659, 0.0015], ["N", 0.168, 0.6714, 0.0132], ["N", 0.332, 0.0044, 0.0131], ["N", 0.1633, 0.1674, 0.013], ["N", 0.3314, 0.5041, 0.0117], ["N", 0.5017, 0.8368, 0.0139], ["N", 0.4952, 0.3342, 0.0151], ["N", 0.6651, 0.6672, 0.0144], ["N", 0.8337, 0.0004, 0.0148], ["N", 0.6634, 0.1666, 0.016], ["N", 0.8359, 0.5035, 0.0149], ["N", 0.0007, 0.8374, 0.014], ["N", 0.9996, 0.3347, 0.0143], ["Ga", 0.1675, 0.6679, 0.0569], ["Ga", 0.3333, 0.0012, 0.0566], ["Ga", 0.1663, 0.1666, 0.0564], ["Ga", 0.3328, 0.5004, 0.0561], ["Ga", 0.5001, 0.8337, 0.0571], ["Ga", 0.4982, 0.333, 0.0575], ["Ga", 0.6662, 0.6664, 0.0574], ["Ga", 0.834, 0.9999, 0.0575], ["Ga", 0.6662, 0.1659, 0.0581], ["Ga", 0.8342, 0.5008, 0.0579], ["Ga", 0.0007, 0.8346, 0.057], ["Ga", 0.0004, 0.3332, 0.0572], ["N", 0.0, 0.5, 0.0712], ["N", 0.1667, 0.8333, 0.0712], ["N", 0.0, 0.0, 0.0712], ["N", 0.1667, 0.3333, 0.0712], ["N", 0.3333, 0.6667, 0.0712], ["N", 0.3333, 0.1667, 0.0712], ["N", 0.5, 0.5, 0.0712], ["N", 0.6667, 0.8333, 0.0712], ["N", 0.5, 0.0, 0.0712], ["N", 0.6667, 0.3333, 0.0712], ["N", 0.8333, 0.6667, 0.0712], ["N", 0.8333, 0.1667, 0.0712], ["Ga", 0.0, 0.5, 0.1142], ["Ga", 0.1667, 0.8333, 0.1142], ["Ga", 0.0, 0.0, 0.1142], ["Ga", 0.1667, 0.3333, 0.1142], ["Ga", 0.3333, 0.6667, 0.1142], ["Ga", 0.3333, 0.1667, 0.1142], ["Ga", 0.5, 0.5, 0.1142], ["Ga", 0.6667, 0.8333, 0.1142], ["Ga", 0.5, 0.0, 0.1142], ["Ga", 0.6667, 0.3333, 0.1142], ["Ga", 0.8333, 0.6667, 0.1142], ["Ga", 0.8333, 0.1667, 0.1142], ["N", 0.1667, 0.6667, 0.1283], ["N", 0.3333, 1.0, 0.1283], ["N", 0.1667, 0.1667, 0.1283], ["N", 0.3333, 0.5, 0.1283], ["N", 0.5, 0.8333, 0.1283], ["N", 0.5, 0.3333, 0.1283], ["N", 0.6667, 0.6667, 0.1283], ["N", 0.8333, 1.0, 0.1283], ["N", 0.6667, 0.1667, 0.1283], ["N", 0.8333, 0.5, 0.1283], ["N", 0.0, 0.8333, 0.1283], ["N", 1.0, 0.3333, 0.1283], ["Ga", 0.1667, 0.6667, 0.1714], ["Ga", 0.3333, 1.0, 0.1714], ["Ga", 0.1667, 0.1667, 0.1714], ["Ga", 0.3333, 0.5, 0.1714], ["Ga", 0.5, 0.8333, 0.1714], ["Ga", 0.5, 0.3333, 0.1714], ["Ga", 0.6667, 0.6667, 0.1714], ["Ga", 0.8333, 1.0, 0.1714], ["Ga", 0.6667, 0.1667, 0.1714], ["Ga", 0.8333, 0.5, 0.1714], ["Ga", 0.0, 0.8333, 0.1714], ["Ga", 1.0, 0.3333, 0.1714], ["N", 0.0, 0.5, 0.1854], ["N", 0.1667, 0.8333, 0.1854], ["N", 0.0, 0.0, 0.1854], ["N", 0.1667, 0.3333, 0.1854], ["N", 0.3333, 0.6667, 0.1854], ["N", 0.3333, 0.1667, 0.1854], ["N", 0.5, 0.5, 0.1854], ["N", 0.6667, 0.8333, 0.1854], ["N", 0.5, 0.0, 0.1854], ["N", 0.6667, 0.3333, 0.1854], ["N", 0.8333, 0.6667, 0.1854], ["N", 0.8333, 0.1667, 0.1854], ["Ga", 0.0, 0.5, 0.2285], ["Ga", 0.1667, 0.8333, 0.2285], ["Ga", 0.0, 0.0, 0.2285], ["Ga", 0.1667, 0.3333, 0.2285], ["Ga", 0.3333, 0.6667, 0.2285], ["Ga", 0.3333, 0.1667, 0.2285], ["Ga", 0.5, 0.5, 0.2285], ["Ga", 0.6667, 0.8333, 0.2285], ["Ga", 0.5, 0.0, 0.2285], ["Ga", 0.6667, 0.3333, 0.2285], ["Ga", 0.8333, 0.6667, 0.2285], ["Ga", 0.8333, 0.1667, 0.2285], ["N", 0.1667, 0.6667, 0.2426], ["N", 0.3333, 1.0, 0.2426], ["N", 0.1667, 0.1667, 0.2426], ["N", 0.3333, 0.5, 0.2426], ["N", 0.5, 0.8333, 0.2426], ["N", 0.5, 0.3333, 0.2426], ["N", 0.6667, 0.6667, 0.2426], ["N", 0.8333, 1.0, 0.2426], ["N", 0.6667, 0.1667, 0.2426], ["N", 0.8333, 0.5, 0.2426], ["N", 0.0, 0.8333, 0.2426], ["N", 1.0, 0.3333, 0.2426], ["H", 0.3333, 1.0, 0.265], ["H", 0.1667, 0.1667, 0.265], ["H", 0.3333, 0.5, 0.265], ["H", 0.5, 0.8333, 0.265], ["H", 0.6667, 0.6667, 0.265], ["H", 0.6667, 0.1667, 0.265], ["H", 0.8333, 0.5, 0.265], ["H", 0.0, 0.8333, 0.265], ["H", 1.0, 0.3333, 0.265], ["O", 0.6884, 0.0479, 0.7372], ["Al", 0.9061, 0.5555, 0.7408], ["Sc", 0.8798, 0.3634, 0.6866], ["O", 0.3484, 0.7235, 0.9578], ["O", 0.2209, 0.659, 0.8361], ["Sc", 0.1734, 0.6153, 0.7904], ["O", 0.8426, 0.9855, 0.7001], ["Sc", 0.1557, 0.1752, 0.9302], ["O", 0.3247, 0.6572, 0.6604], ["O", 0.0472, 0.0415, 0.8542], ["O", 0.3657, 0.5141, 0.6988], ["O", 0.2087, 0.6052, 0.8973], ["O", 0.6172, 0.136, 0.867], ["O", 0.1868, 0.8232, 0.804], ["O", 0.6701, 0.8356, 0.9592], ["N", 0.8637, 0.53, 0.702], ["Sc", 0.2827, 0.4935, 0.7402], ["Al", 0.8137, 0.0062, 0.9387], ["O", 0.5208, 0.4943, 0.9595], ["Al", 0.3727, 0.3654, 0.6758], ["O", 0.5135, 0.5175, 0.6565], ["Al", 0.3293, 0.3462, 0.8599], ["Sc", 0.0274, 0.5229, 0.8563], ["O", 0.8477, 0.178, 0.6611], ["Sc", 0.5773, 0.5306, 0.8443], ["N", 0.0143, 0.7891, 0.857], ["O", 0.4932, 0.8063, 0.7069], ["Al", 0.8372, 0.827, 0.7082], ["O", 0.1385, 0.3135, 0.9576], ["Al", 0.5353, 0.2039, 0.6756], ["O", 0.2764, 0.9278, 0.7123], ["O", 0.8344, 0.6517, 0.6523], ["O", 0.1274, 0.112, 0.712], ["O", 0.9554, 0.1383, 0.9146], ["Al", 0.9937, 0.3138, 0.7483], ["Al", 0.5213, 0.8394, 0.9402], ["O", 0.6705, 0.2142, 0.7013], ["O", 0.887, 0.7927, 0.8052], ["Al", 0.6602, 0.1487, 0.9373], ["O", 0.6882, 0.8434, 0.7709], ["O", 0.6688, 0.6782, 0.7021], ["N", 0.7481, 0.5508, 0.7618], ["Al", 0.8801, 0.6799, 0.8839], ["O", 0.5945, 0.6039, 0.8034], ["O", 0.527, 0.1914, 0.9201], ["O", 0.975, 0.9824, 0.9567], ["Al", 0.4734, 0.1452, 0.847], ["N", 0.0636, 0.3731, 0.7092], ["O", 0.8464, 0.792, 0.912], ["Sc", 0.777, 0.4187, 0.7907], ["O", 0.8958, 0.8497, 0.7458], ["O", 0.8021, 0.3175, 0.9187], ["Sc", 0.0041, 0.1836, 0.8711], ["N", 0.9741, 0.1428, 0.7627], ["Al", 0.4136, 0.5196, 0.7932], ["O", 0.99, 0.8297, 0.6956], ["Al", 0.6166, 0.9746, 0.8776], ["O", 0.0097, 0.502, 0.9589], ["O", 0.6657, 0.3387, 0.9642], ["Sc", 0.9646, 0.3055, 0.9388], ["O", 0.652, 0.4733, 0.9172], ["Sc", 0.0212, 0.1652, 0.6825], ["Sc", 0.3386, 0.0339, 0.9353], ["Al", 0.3828, 0.6595, 0.8831], ["O", 0.3652, 0.1933, 0.6601], ["O", 0.4993, 0.0031, 0.9589], ["O", 0.1471, 0.9854, 0.9118], ["Sc", 0.5093, 0.8302, 0.7526], ["Sc", 0.7686, 0.1779, 0.8339], ["O", 0.7355, 0.6856, 0.8635], ["Al", 0.5439, 0.0938, 0.7893], ["O", 0.0831, 0.6744, 0.754], ["O", 0.3058, 0.9922, 0.8623], ["N", 0.3368, 0.1932, 0.9556], ["O", 0.4207, 0.5351, 0.8673], ["Al", 0.0117, 0.7445, 0.8177], ["O", 0.956, 0.5602, 0.8133], ["Al", 0.762, 0.7248, 0.7752], ["Sc", 0.2257, 0.8977, 0.7578], ["Sc", 0.6478, 0.6569, 0.9302], ["O", 0.0384, 0.5067, 0.658], ["O", 0.0495, 0.0342, 0.6553], ["N", 0.4871, 0.3136, 0.8607], ["Sc", 0.1717, 0.9978, 0.6839], ["O", 0.1872, 0.8388, 0.6566], ["Sc", 0.1631, 0.665, 0.9344], ["Al", 0.5228, 0.3388, 0.9442], ["O", 0.8445, 0.6773, 0.9609], ["Al", 0.6944, 0.212, 0.739], ["O", 0.4262, 0.9473, 0.7656], ["O", 0.1757, 0.0498, 0.7683], ["Al", 0.1916, 0.4808, 0.6766], ["N", 0.3714, 0.3929, 0.7605], ["O", 0.6723, 0.3486, 0.6556], ["O", 0.7714, 0.0074, 0.8558], ["Al", 0.3147, 0.8519, 0.8382], ["O", 0.2066, 0.2679, 0.889], ["N", 0.2004, 0.335, 0.6591], ["Sc", 0.1978, 0.2461, 0.7854], ["O", 0.9931, 0.6773, 0.9168], ["O", 0.1604, 0.847, 0.9574], ["Al", 0.1372, 0.961, 0.8717], ["Al", 0.9914, 0.8311, 0.9374], ["O", 0.505, 0.3465, 0.7009], ["O", 0.8397, 0.5048, 0.8737], ["Al", 0.5183, 0.6784, 0.6824], ["Sc", 0.5395, 0.3884, 0.7454], ["O", 0.5016, 0.7038, 0.9143], ["Sc", 0.6612, 0.3333, 0.8864], ["O", 0.5704, 0.2277, 0.7614], ["N", 0.8567, 0.3626, 0.7535], ["N", 0.5068, 0.026, 0.6625], ["Sc", 0.6795, 0.0067, 0.6873], ["O", 0.4477, 0.0109, 0.821], ["O", 0.1292, 0.4198, 0.7728], ["N", 0.3083, 0.3669, 0.8199], ["O", 0.6292, 0.8275, 0.6585], ["N", 0.3705, 0.6478, 0.773], ["Al", 0.0353, 0.0307, 0.7455], ["Sc", 0.8598, 0.8687, 0.8437], ["Sc", 0.3547, 0.8519, 0.6822], ["Sc", 0.9986, 0.6795, 0.6742], ["N", 0.9582, 0.3179, 0.8501], ["O", 0.4489, 0.8325, 0.866], ["O", 0.7054, 0.0864, 0.7931], ["N", 0.6513, 0.9905, 0.9168], ["Sc", 0.8325, 0.5015, 0.9393], ["Al", 0.7866, 0.0288, 0.7669], ["O", 0.6418, 0.2603, 0.8169], ["Sc", 0.6902, 0.5211, 0.6808], ["N", 0.8092, 0.1497, 0.9611]]}, "structure_after_r2scan": {"lattice_angstrom": [[9.567, 5.524, 0.0], [-9.567, 5.524, 0.0], [0.0, 0.0, 45.467]], "sites_fractional": [["Ga", 0.0065, 0.4973, 0.6167], ["Ga", 0.1721, 0.8357, 0.6155], ["Ga", 0.0059, 0.0017, 0.6166], ["Ga", 0.1736, 0.3294, 0.6183], ["Ga", 0.3337, 0.6656, 0.6183], ["Ga", 0.3365, 0.1689, 0.6176], ["Ga", 0.5034, 0.5039, 0.6154], ["Ga", 0.6632, 0.8323, 0.6189], ["Ga", 0.5021, 0.0028, 0.6206], ["Ga", 0.6711, 0.3358, 0.6153], ["Ga", 0.835, 0.6664, 0.6131], ["Ga", 0.836, 0.1668, 0.6193], ["N", 0.1691, 0.6664, 0.6029], ["N", 0.338, 0.0039, 0.6034], ["N", 0.1726, 0.1668, 0.6018], ["N", 0.3355, 0.5022, 0.6029], ["N", 0.4977, 0.8346, 0.604], ["N", 0.5026, 0.3356, 0.6027], ["N", 0.6686, 0.6706, 0.6023], ["N", 0.8336, 0.9986, 0.6048], ["N", 0.6701, 0.1661, 0.6038], ["N", 0.8402, 0.4987, 0.6019], ["N", 0.0043, 0.8346, 0.6023], ["N", 0.004, 0.3297, 0.6038], ["Ga", 0.1674, 0.6665, 0.56], ["Ga", 0.3351, 0.0015, 0.5604], ["Ga", 0.1681, 0.1674, 0.5598], ["Ga", 0.333, 0.5005, 0.5602], ["Ga", 0.4993, 0.8338, 0.561], ["Ga", 0.4996, 0.3333, 0.5599], ["Ga", 0.6662, 0.6679, 0.5596], ["Ga", 0.833, 0.9999, 0.5611], ["Ga", 0.667, 0.1655, 0.5607], ["Ga", 0.8346, 0.4992, 0.5594], ["Ga", 0.0014, 0.8346, 0.5596], ["Ga", 0.0004, 0.3321, 0.5607], ["N", 0.0, 0.5, 0.5459], ["N", 0.1667, 0.8333, 0.5459], ["N", 0.0, 0.0, 0.5459], ["N", 0.1667, 0.3333, 0.5459], ["N", 0.3333, 0.6667, 0.5459], ["N", 0.3333, 0.1667, 0.5459], ["N", 0.5, 0.5, 0.5459], ["N", 0.6667, 0.8333, 0.5459], ["N", 0.5, 0.0, 0.5459], ["N", 0.6667, 0.3333, 0.5459], ["N", 0.8333, 0.6667, 0.5459], ["N", 0.8333, 0.1667, 0.5459], ["Ga", 0.0, 0.5, 0.5028], ["Ga", 0.1667, 0.8333, 0.5028], ["Ga", 0.0, 0.0, 0.5028], ["Ga", 0.1667, 0.3333, 0.5028], ["Ga", 0.3333, 0.6667, 0.5028], ["Ga", 0.3333, 0.1667, 0.5028], ["Ga", 0.5, 0.5, 0.5028], ["Ga", 0.6667, 0.8333, 0.5028], ["Ga", 0.5, 0.0, 0.5028], ["Ga", 0.6667, 0.3333, 0.5028], ["Ga", 0.8333, 0.6667, 0.5028], ["Ga", 0.8333, 0.1667, 0.5028], ["N", 0.1667, 0.6667, 0.4888], ["N", 0.3333, 1.0, 0.4888], ["N", 0.1667, 0.1667, 0.4888], ["N", 0.3333, 0.5, 0.4888], ["N", 0.5, 0.8333, 0.4888], ["N", 0.5, 0.3333, 0.4888], ["N", 0.6667, 0.6667, 0.4888], ["N", 0.8333, 1.0, 0.4888], ["N", 0.6667, 0.1667, 0.4888], ["N", 0.8333, 0.5, 0.4888], ["N", 0.0, 0.8333, 0.4888], ["N", 1.0, 0.3333, 0.4888], ["Ga", 0.1667, 0.6667, 0.4457], ["Ga", 0.3333, 1.0, 0.4457], ["Ga", 0.1667, 0.1667, 0.4457], ["Ga", 0.3333, 0.5, 0.4457], ["Ga", 0.5, 0.8333, 0.4457], ["Ga", 0.5, 0.3333, 0.4457], ["Ga", 0.6667, 0.6667, 0.4457], ["Ga", 0.8333, 1.0, 0.4457], ["Ga", 0.6667, 0.1667, 0.4457], ["Ga", 0.8333, 0.5, 0.4457], ["Ga", 0.0, 0.8333, 0.4457], ["Ga", 1.0, 0.3333, 0.4457], ["N", 0.0, 0.5, 0.4317], ["N", 0.1667, 0.8333, 0.4317], ["N", 0.0, 0.0, 0.4317], ["N", 0.1667, 0.3333, 0.4317], ["N", 0.3333, 0.6667, 0.4317], ["N", 0.3333, 0.1667, 0.4317], ["N", 0.5, 0.5, 0.4317], ["N", 0.6667, 0.8333, 0.4317], ["N", 0.5, 0.0, 0.4317], ["N", 0.6667, 0.3333, 0.4317], ["N", 0.8333, 0.6667, 0.4317], ["N", 0.8333, 0.1667, 0.4317], ["Ga", 0.0, 0.5, 0.3886], ["Ga", 0.1667, 0.8333, 0.3886], ["Ga", 0.0, 0.0, 0.3886], ["Ga", 0.1667, 0.3333, 0.3886], ["Ga", 0.3333, 0.6667, 0.3886], ["Ga", 0.3333, 0.1667, 0.3886], ["Ga", 0.5, 0.5, 0.3886], ["Ga", 0.6667, 0.8333, 0.3886], ["Ga", 0.5, 0.0, 0.3886], ["Ga", 0.6667, 0.3333, 0.3886], ["Ga", 0.8333, 0.6667, 0.3886], ["Ga", 0.8333, 0.1667, 0.3886], ["N", 0.1667, 0.6667, 0.3745], ["N", 0.3333, 1.0, 0.3745], ["N", 0.1667, 0.1667, 0.3745], ["N", 0.3333, 0.5, 0.3745], ["N", 0.5, 0.8333, 0.3745], ["N", 0.5, 0.3333, 0.3745], ["N", 0.6667, 0.6667, 0.3745], ["N", 0.8333, 1.0, 0.3745], ["N", 0.6667, 0.1667, 0.3745], ["N", 0.8333, 0.5, 0.3745], ["N", 0.0, 0.8333, 0.3745], ["N", 1.0, 0.3333, 0.3745], ["H", 0.3333, 1.0, 0.3521], ["H", 0.1667, 0.1667, 0.3521], ["H", 0.3333, 0.5, 0.3521], ["H", 0.5, 0.8333, 0.3521], ["H", 0.6667, 0.6667, 0.3521], ["H", 0.6667, 0.1667, 0.3521], ["H", 0.8333, 0.5, 0.3521], ["H", 0.0, 0.8333, 0.3521], ["H", 1.0, 0.3333, 0.3521], ["Ga", 0.9991, 0.4982, 0.0014], ["Ga", 0.1636, 0.8349, 0.9992], ["Ga", 0.9942, 0.9971, 0.9986], ["Ga", 0.1616, 0.3302, 0.998], ["Ga", 0.3335, 0.6722, 0.9984], ["Ga", 0.3288, 0.1697, 0.9978], ["Ga", 0.4978, 0.498, 0.9995], ["Ga", 0.6668, 0.8325, 0.0013], ["Ga", 0.4976, 0.001, 0.0004], ["Ga", 0.6623, 0.3312, 0.0042], ["Ga", 0.8311, 0.6667, 0.0012], ["Ga", 0.8265, 0.1627, 0.0013], ["N", 0.1655, 0.6684, 0.0132], ["N", 0.3298, 0.0014, 0.0131], ["N", 0.161, 0.1643, 0.0131], ["N", 0.3295, 0.5011, 0.0117], ["N", 0.4998, 0.8343, 0.0139], ["N", 0.4936, 0.3318, 0.0152], ["N", 0.6634, 0.6648, 0.0144], ["N", 0.832, 0.9974, 0.0148], ["N", 0.6615, 0.1639, 0.016], ["N", 0.8337, 0.5005, 0.0148], ["N", 0.9989, 0.8344, 0.014], ["N", 0.9978, 0.332, 0.0143], ["Ga", 0.1671, 0.6676, 0.0567], ["Ga", 0.333, 0.001, 0.0564], ["Ga", 0.166, 0.1663, 0.0563], ["Ga", 0.3325, 0.5001, 0.0559], ["Ga", 0.5001, 0.8336, 0.057], ["Ga", 0.498, 0.3328, 0.0574], ["Ga", 0.666, 0.6662, 0.0572], ["Ga", 0.8339, 0.9996, 0.0573], ["Ga", 0.6659, 0.1656, 0.058], ["Ga", 0.8341, 0.5006, 0.0577], ["Ga", 0.0005, 0.8344, 0.0569], ["Ga", 0.0003, 0.333, 0.057], ["N", 0.0, 0.5, 0.0712], ["N", 0.1667, 0.8333, 0.0712], ["N", 0.0, 0.0, 0.0712], ["N", 0.1667, 0.3333, 0.0712], ["N", 0.3333, 0.6667, 0.0712], ["N", 0.3333, 0.1667, 0.0712], ["N", 0.5, 0.5, 0.0712], ["N", 0.6667, 0.8333, 0.0712], ["N", 0.5, 0.0, 0.0712], ["N", 0.6667, 0.3333, 0.0712], ["N", 0.8333, 0.6667, 0.0712], ["N", 0.8333, 0.1667, 0.0712], ["Ga", 0.0, 0.5, 0.1142], ["Ga", 0.1667, 0.8333, 0.1142], ["Ga", 0.0, 0.0, 0.1142], ["Ga", 0.1667, 0.3333, 0.1142], ["Ga", 0.3333, 0.6667, 0.1142], ["Ga", 0.3333, 0.1667, 0.1142], ["Ga", 0.5, 0.5, 0.1142], ["Ga", 0.6667, 0.8333, 0.1142], ["Ga", 0.5, 0.0, 0.1142], ["Ga", 0.6667, 0.3333, 0.1142], ["Ga", 0.8333, 0.6667, 0.1142], ["Ga", 0.8333, 0.1667, 0.1142], ["N", 0.1667, 0.6667, 0.1283], ["N", 0.3333, 1.0, 0.1283], ["N", 0.1667, 0.1667, 0.1283], ["N", 0.3333, 0.5, 0.1283], ["N", 0.5, 0.8333, 0.1283], ["N", 0.5, 0.3333, 0.1283], ["N", 0.6667, 0.6667, 0.1283], ["N", 0.8333, 1.0, 0.1283], ["N", 0.6667, 0.1667, 0.1283], ["N", 0.8333, 0.5, 0.1283], ["N", 0.0, 0.8333, 0.1283], ["N", 1.0, 0.3333, 0.1283], ["Ga", 0.1667, 0.6667, 0.1714], ["Ga", 0.3333, 1.0, 0.1714], ["Ga", 0.1667, 0.1667, 0.1714], ["Ga", 0.3333, 0.5, 0.1714], ["Ga", 0.5, 0.8333, 0.1714], ["Ga", 0.5, 0.3333, 0.1714], ["Ga", 0.6667, 0.6667, 0.1714], ["Ga", 0.8333, 1.0, 0.1714], ["Ga", 0.6667, 0.1667, 0.1714], ["Ga", 0.8333, 0.5, 0.1714], ["Ga", 0.0, 0.8333, 0.1714], ["Ga", 1.0, 0.3333, 0.1714], ["N", 0.0, 0.5, 0.1854], ["N", 0.1667, 0.8333, 0.1854], ["N", 0.0, 0.0, 0.1854], ["N", 0.1667, 0.3333, 0.1854], ["N", 0.3333, 0.6667, 0.1854], ["N", 0.3333, 0.1667, 0.1854], ["N", 0.5, 0.5, 0.1854], ["N", 0.6667, 0.8333, 0.1854], ["N", 0.5, 0.0, 0.1854], ["N", 0.6667, 0.3333, 0.1854], ["N", 0.8333, 0.6667, 0.1854], ["N", 0.8333, 0.1667, 0.1854], ["Ga", 0.0, 0.5, 0.2285], ["Ga", 0.1667, 0.8333, 0.2285], ["Ga", 0.0, 0.0, 0.2285], ["Ga", 0.1667, 0.3333, 0.2285], ["Ga", 0.3333, 0.6667, 0.2285], ["Ga", 0.3333, 0.1667, 0.2285], ["Ga", 0.5, 0.5, 0.2285], ["Ga", 0.6667, 0.8333, 0.2285], ["Ga", 0.5, 0.0, 0.2285], ["Ga", 0.6667, 0.3333, 0.2285], ["Ga", 0.8333, 0.6667, 0.2285], ["Ga", 0.8333, 0.1667, 0.2285], ["N", 0.1667, 0.6667, 0.2426], ["N", 0.3333, 1.0, 0.2426], ["N", 0.1667, 0.1667, 0.2426], ["N", 0.3333, 0.5, 0.2426], ["N", 0.5, 0.8333, 0.2426], ["N", 0.5, 0.3333, 0.2426], ["N", 0.6667, 0.6667, 0.2426], ["N", 0.8333, 1.0, 0.2426], ["N", 0.6667, 0.1667, 0.2426], ["N", 0.8333, 0.5, 0.2426], ["N", 0.0, 0.8333, 0.2426], ["N", 1.0, 0.3333, 0.2426], ["H", 0.3333, 1.0, 0.265], ["H", 0.1667, 0.1667, 0.265], ["H", 0.3333, 0.5, 0.265], ["H", 0.5, 0.8333, 0.265], ["H", 0.6667, 0.6667, 0.265], ["H", 0.6667, 0.1667, 0.265], ["H", 0.8333, 0.5, 0.265], ["H", 0.0, 0.8333, 0.265], ["H", 1.0, 0.3333, 0.265], ["O", 0.6822, 0.0394, 0.7372], ["Al", 0.8978, 0.5454, 0.7415], ["Sc", 0.8743, 0.3554, 0.6876], ["O", 0.3418, 0.7174, 0.958], ["O", 0.2119, 0.6483, 0.8365], ["Sc", 0.1656, 0.6046, 0.7907], ["O", 0.836, 0.9766, 0.7001], ["Sc", 0.1469, 0.1656, 0.9301], ["O", 0.318, 0.6499, 0.6606], ["O", 0.0395, 0.0303, 0.8539], ["O", 0.3607, 0.507, 0.6989], ["O", 0.2001, 0.5936, 0.8982], ["O", 0.6076, 0.1232, 0.8675], ["O", 0.1787, 0.813, 0.8046], ["O", 0.6637, 0.8284, 0.9594], ["N", 0.8561, 0.5215, 0.7026], ["Sc", 0.2747, 0.4847, 0.7401], ["Al", 0.8047, 0.9981, 0.9389], ["O", 0.5172, 0.4875, 0.9596], ["Al", 0.3679, 0.3593, 0.6759], ["O", 0.5086, 0.5122, 0.6567], ["Al", 0.3212, 0.3354, 0.8603], ["Sc", 0.0175, 0.5102, 0.8561], ["O", 0.8425, 0.1704, 0.6613], ["Sc", 0.5644, 0.5172, 0.8436], ["N", 0.0047, 0.778, 0.8573], ["O", 0.4864, 0.7988, 0.7069], ["Al", 0.8319, 0.8194, 0.709], ["O", 0.1305, 0.3046, 0.9578], ["Al", 0.5304, 0.1977, 0.6757], ["O", 0.2667, 0.9146, 0.7127], ["O", 0.8306, 0.644, 0.6526], ["O", 0.1211, 0.1027, 0.7127], ["O", 0.9468, 0.1282, 0.9149], ["Al", 0.987, 0.3044, 0.7488], ["Al", 0.5142, 0.8316, 0.9403], ["O", 0.663, 0.2064, 0.7017], ["O", 0.8803, 0.7825, 0.8054], ["Al", 0.6527, 0.141, 0.9374], ["O", 0.6805, 0.8326, 0.7704], ["O", 0.6632, 0.6715, 0.7024], ["N", 0.74, 0.5402, 0.7623], ["Al", 0.8695, 0.6678, 0.8837], ["O", 0.589, 0.5979, 0.8031], ["O", 0.52, 0.1835, 0.9204], ["O", 0.9685, 0.9736, 0.9568], ["Al", 0.4634, 0.1319, 0.8477], ["N", 0.0595, 0.3672, 0.7097], ["O", 0.8378, 0.781, 0.9118], ["Sc", 0.7688, 0.4068, 0.7908], ["O", 0.8914, 0.8417, 0.7464], ["O", 0.7951, 0.3089, 0.9188], ["Sc", 0.993, 0.1694, 0.8711], ["N", 0.9667, 0.1332, 0.763], ["Al", 0.4088, 0.5137, 0.7927], ["O", 0.9838, 0.8222, 0.696], ["Al", 0.608, 0.9626, 0.878], ["O", 0.0031, 0.4938, 0.959], ["O", 0.6593, 0.3303, 0.9641], ["Sc", 0.9582, 0.2976, 0.9384], ["O", 0.6453, 0.4649, 0.917], ["Sc", 0.0154, 0.156, 0.683], ["Sc", 0.3314, 0.0259, 0.9352], ["Al", 0.3741, 0.6477, 0.8838], ["O", 0.3614, 0.1883, 0.66], ["O", 0.4919, 0.9967, 0.9591], ["O", 0.1382, 0.9754, 0.912], ["Sc", 0.502, 0.8233, 0.7527], ["Sc", 0.758, 0.1644, 0.8341], ["O", 0.7246, 0.6713, 0.8631], ["Al", 0.5362, 0.0842, 0.7899], ["O", 0.0741, 0.6632, 0.7549], ["O", 0.2964, 0.9792, 0.8629], ["N", 0.3311, 0.1863, 0.9556], ["O", 0.4134, 0.5233, 0.8689], ["Al", 0.0039, 0.7336, 0.8181], ["O", 0.947, 0.5491, 0.8136], ["Al", 0.7535, 0.7141, 0.7757], ["Sc", 0.2174, 0.8882, 0.7585], ["Sc", 0.6396, 0.6478, 0.9297], ["O", 0.0314, 0.4979, 0.6586], ["O", 0.0456, 0.0276, 0.6555], ["N", 0.4773, 0.3003, 0.8611], ["Sc", 0.1662, 0.9898, 0.6845], ["O", 0.1814, 0.8324, 0.6567], ["Sc", 0.1555, 0.6579, 0.9345], ["Al", 0.5168, 0.3312, 0.944], ["O", 0.8397, 0.6698, 0.9609], ["Al", 0.6861, 0.2021, 0.7394], ["O", 0.4192, 0.9403, 0.7658], ["O", 0.1711, 0.0431, 0.769], ["Al", 0.1855, 0.4728, 0.677], ["N", 0.3649, 0.3855, 0.7605], ["O", 0.668, 0.3419, 0.6558], ["O", 0.763, 0.9955, 0.8562], ["Al", 0.3053, 0.8405, 0.8383], ["O", 0.1957, 0.2565, 0.889], ["N", 0.1956, 0.3284, 0.6591], ["Sc", 0.1923, 0.2413, 0.7862], ["O", 0.9852, 0.668, 0.9168], ["O", 0.1539, 0.84, 0.9574], ["Al", 0.1283, 0.9499, 0.8718], ["Al", 0.9836, 0.8221, 0.9372], ["O", 0.4995, 0.3394, 0.7009], ["O", 0.832, 0.494, 0.8739], ["Al", 0.5132, 0.6715, 0.6828], ["Sc", 0.5331, 0.3796, 0.7457], ["O", 0.4929, 0.6948, 0.9149], ["Sc", 0.6531, 0.3226, 0.886], ["O", 0.5638, 0.2193, 0.762], ["N", 0.8496, 0.3526, 0.7534], ["N", 0.5013, 0.0197, 0.6624], ["Sc", 0.673, 0.9986, 0.6878], ["O", 0.4395, 0.9998, 0.8213], ["O", 0.1229, 0.4091, 0.7733], ["N", 0.3082, 0.3652, 0.8203], ["O", 0.6219, 0.8203, 0.6586], ["N", 0.3618, 0.6401, 0.7728], ["Al", 0.0303, 0.0226, 0.7464], ["Sc", 0.8508, 0.8564, 0.8438], ["Sc", 0.3486, 0.8441, 0.6822], ["Sc", 0.9937, 0.6723, 0.6751], ["N", 0.9477, 0.3049, 0.8503], ["O", 0.4404, 0.82, 0.8665], ["O", 0.6968, 0.0748, 0.7931], ["N", 0.6437, 0.9821, 0.9171], ["Sc", 0.8255, 0.4927, 0.939], ["Al", 0.7792, 0.0183, 0.7669], ["O", 0.6348, 0.249, 0.8174], ["Sc", 0.6847, 0.5145, 0.681], ["N", 0.8022, 0.1425, 0.9612]]}, "definitions": "The barrier for holes is the channel's valence edge less the insulator's, and that for electrons is the insulator's conduction edge less the channel's. By our own rule, the glass's valence edge passes over one filled level for every 20 anions, which in oxides usually puts it 0.2 to 0.7 eV under the highest, and with nitrogen can put it further. Its conduction edge passes over up to as many empty levels that are spread over fewer than ten atoms.", "run_times": ["r²SCAN and HSE06 on the channel's crystal (4 atoms): 11 s on 16 vCPUs (Intel Xeon).", "melt, quench and vibrations of the glass with PET-MAD, 6 runs (118 atoms): 1,931 to 2,620 s each on 4 vCPUs (AMD EPYC).", "r²SCAN relaxation of the glass in the DFT code, 6 runs (118 atoms): 122 to 388 s each on 16 vCPUs (AMD EPYC).", "levels of the glass in the DFT code, once with HSE06 and twice with dielectric-dependent PBE0, 6 runs (118 atoms): 204 to 395 s each on 16 vCPUs (AMD EPYC, Intel Xeon).", "melt and quench of the insulator on the channel with PET-MAD, 10 runs (299 atoms): 754 to 1,615 s each on 16 vCPUs (AMD EPYC, Intel Xeon).", "r²SCAN relaxation of the stack in the DFT code, 10 runs (389 atoms): 342 to 970 s each on 16 vCPUs (Intel Xeon)."]}